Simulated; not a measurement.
{"formula": "Sr2ScNpO6", "space_group": "P2_1/c", "property": "effective masses", "method": {"name": "r²SCAN without spin–orbit coupling or phonons, as the bare bands' conductivity masses, averaged over each edge's carriers at 300 K", "program": "The DFT code and BoltzTraP2 26.3.1"}, "notes": ["A carrier's mass is the harmonic mean over directions.", "The distance to the next band is the least at one k-point, among the states within 0.1 eV of the edge.", "The moments are held in their order, which a real crystal may have lost at 300 K. Another order, even of nearly the same energy, can halve or double a heavy mass.", "Values are capped at 50 mₑ. A heavier mass is only rough, and the interpolation's noise can make it far too light.", "In reality an actinide's 5f bands are much changed by spin–orbit coupling and by correlation, which are left out, so the figures for any edge that is made of them are only a rough guide.", "The remaining notes are on the crystal's structure and ground state.", "A partly filled 5f shell has several states in r²SCAN, and a calculation can end in one that is up to 0.1 eV per atom above the lowest, with another gap and another ranking of the magnetic orders.", "The ground state's moments on neptunium are the spins alone, without the orbital moments that spin–orbit coupling brings. The real moments on neptunium, and their order, may be quite different, or they may vanish.", "r²SCAN puts the filled 5f levels of neptunium too high and the empty ones too low, so the real gap may be much wider than r²SCAN's, as it was by 1.5 to 2 eV in our tests of three dioxides.", "r²SCAN can choose the wrong magnetic order, or give one to a crystal that really has none."], "caution": "Some of these results are doubtful; see the notes after them.", "structure": {"cell": {"a": 5.852, "b": 5.884, "c": 10.143, "beta": 125.41}, "sites": [["Sr", "4e", 0.2423, 0.0355, 0.7493], ["Sc", "2a", 0, 0, 0], ["Np", "2d", 0.5, 0, 0.5], ["O", "4e", 0.1671, 0.2107, 0.4588], ["O", "4e", 0.2431, 0.7104, 0.4567], ["O", "4e", 0.3312, 0.0228, 0.2488]], "relaxed_in": "r²SCAN", "starting_structure": "a calculated one from the Alexandria database"}, "values": {"electron_mass_mₑ": 15, "electron_masses_by_direction_mₑ": {"along b": 9.8, "at 18° from the normal to the bc plane": 11, "at 18° from c": "over 50"}, "electron_density_of_states_mass_mₑ": 9.7, "effective_density_of_conduction_states_at_300_K_per_cm3": 7.5e+20, "distance_to_the_next_conduction_band_of_its_spin_eV": 0.0, "hole_mass_mₑ": 8.2, "hole_masses_by_direction_mₑ": {"at 19° from the normal to the bc plane": 5.1, "along b": 6.0, "at 19° from c": "over 50"}, "hole_density_of_states_mass_mₑ": 7.0, "effective_density_of_valence_states_at_300_K_per_cm3": 4.6e+20, "distance_to_the_next_valence_band_of_its_spin_eV": 0.0}, "ground_state": {"method": "r²SCAN", "program": "dft", "energy_above_hull_meV_per_atom": 0, "magnetic_order": "antiferromagnetic"}, "notes_on_the_results": {"notes": ["Electrons: 9.75 mₑ along b, 11.2 at 18° from the normal to the bc plane and 130 at 18° from c, with a harmonic mean of 15.0. Their density-of-states mass, with all bands and valleys, is 9.65 mₑ. At the edge's own wavevector, the next band of its spin lies 0.08 eV higher. Among the states within 0.1 eV of the edge, that vertical distance falls to zero.", "Holes: 5.13 mₑ at 19° from the normal to the bc plane, 5.95 along b and 1200 at 19° from c, with a harmonic mean of 8.24. Their density-of-states mass, with all bands and valleys, is 6.96 mₑ. At the edge's own wavevector, the next band of its spin lies 0.14 eV lower. Among the states within 0.1 eV of the edge, that vertical distance falls to zero.", "The gap of these bands, 1.03 eV, is well under HSE06's, 3.02, so their edges may be other states than the real ones, or have other shapes.", "The magnetic cell is twice as large as the crystal's primitive cell. That folds the bands, so the next band can be the same one, brought from another wavevector."], "on_the_method": {"known_error": "We have no test on magnets or on bands as narrow as its electrons' and holes', whose masses depend strongly on the functional, and whose real carriers often hop as small polarons."}}, "run_times": {"this_property": ["r²SCAN single point with band energies, 5 runs (40 atoms, 80 k-points, spin-polarised): from 3.8 min (bands at 33 k-points) to 13 min (bands at 320 k-points) on 16 vCPUs (Intel Xeon), summing to 42 min.", "BoltzTraP2, band interpolation and Boltzmann transport (40 atoms, 20 bands, 197 irreducible k-points): 10 s on 4 vCPUs (Intel Xeon).", "Together these used 11 vCPU-hours."]}}